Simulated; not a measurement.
{"formula": "CaMgZn2O4", "space_group": "I-42m", "property": "orbital make-up of the electronic states", "method": {"name": "r²SCAN, with Löwdin's projections of the states", "program": "our DFT code", "known_error": "In our tests on 61 crystals, our DFT code and VASP agreed within 0.05 eV on a centre and 1 point on a share nine times in ten, but another choice of orbitals often changes a share by 10 to 60% of itself, and typically moves a centre by 0.1 eV, or by 0.3 for an early metal's d and 0.7 for a metal's p."}, "notes": ["Our DFT code projects the states on free atoms' orbitals, made orthogonal by Löwdin's method, and our own script averages over energy, so counts and shares are approximate.", "A shell's centre is the mean energy of the middle 80% of its filled states, over all its element's atoms, and its marks are the means around their 10% and 90% points. Its count includes its share of the bonds, so a formally empty shell has one too.", "What a shell has below the lowest energy that is counted, as in the 2s bands of N, O and F, is left out, so its count can be short.", "In our tests against measurement (in arXiv:1505.05245 and arXiv:2007.11150), r²SCAN put the d states of Zn and Cd 1.6 to 3.2 eV too high.", "Energies are from the valence-band top, and states are counted down to −12 eV, or −17 for Zn 3d. A shell may have gaps between its marks, so its centre is a mean and needn't be a level. Weight in a distant band can pull a mark far out, and the centre too.", "The shares of the highest filled and the lowest empty state are means over any states that are degenerate with them. Those within 0.3 eV can differ, since a flatter band nearby can outweigh that state.", "The empty d shell of Ca is projected on for the shares, and not for the counts.", "The d shell of Ca is wide enough to take in part of the neighbours' states, so its weight in the filled states can be too high.", "The remaining notes are on the crystal's structure and ground state.", "The gap of an oxide of Zn, Cd, In or tetravalent Sn in r²SCAN is often half the real one."], "caution": "Some of these results are doubtful; see the notes after them.", "structure": {"cell": {"a": 4.887, "c": 8.63}, "sites": [["Ca", "2a", 0, 0, 0], ["Mg", "2b", 0, 0, 0.5], ["Zn", "4d", 0, 0.5, 0.25], ["O", "8i", 0.227, 0.227, 0.3643]], "relaxed_in": "r²SCAN", "starting_structure": "a calculated one from the Alexandria database"}, "values": {"filled_shells": {"Zn 3d": {"electrons_per_atom": 10.0, "centre_eV": -4.39, "lower_mark_eV": -5.0, "upper_mark_eV": -2.1}, "O 2p": {"electrons_per_atom": 5.4, "centre_eV": -1.85, "lower_mark_eV": -4.6, "upper_mark_eV": -0.3}}, "shares_within_0.3_eV_of_the_valence_band_top_percent": {"O 2p": 80, "Zn 3d": 16, "Ca 3d": 2, "the rest": 3}, "shares_within_0.3_eV_of_the_conduction_band_bottom_percent": {"O 2p": 6, "Ca 3d": 1, "Zn 3d": 1, "the rest": 92}, "shares_of_the_highest_filled_state_percent": {"O 2p": 82, "Zn 3d": 16, "Ca 3d": 1, "the rest": 2}, "shares_of_the_lowest_empty_state_percent": {"O 2p": 2, "Ca 3d": 1, "Zn 3d": 1, "the rest": 96}}, "ground_state": {"method": "r²SCAN", "program": "our DFT code", "energy_above_hull_meV_per_atom": 115, "magnetic_order": "none"}, "notes_on_the_results": {"notes": ["The rest of the states lies in shells that aren't named, such as most elements' outer s, or in no orbital, as between the atoms. At the conduction-band bottom it is so large that the named shells are a poor description. Most metals' empty p shells aren't projected on, so their neighbours' counts and shares take in part of that weight."]}, "run_times": {"this_property": ["Our DFT code, r²SCAN single point with density of states, 2 runs (8 atoms, 6×6×6 k-mesh, 13×13×13 k-mesh for the density of states): 10 s each on 16 vCPUs (AMD EPYC).", "Of these, the runs added for the analysis of the shells (methods run: r²SCAN) used 2.7 vCPU-minutes.", "Of these, the runs added for the analysis of the band edges (methods run: r²SCAN) used 2.7 vCPU-minutes.", "A calculation may also rest on runs that weren't added for it."]}}